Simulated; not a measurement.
{"series": "dissociative adsorption, as the face changes (reaction: GeH₄(g) → GeH₃* + H*; crystal: GaAs; cover of the other sites: none)", "what_changes": "the face", "about": "These values are gathered from the members' own records, and the series may have further members that aren't given here. A pair of members is compared in the methods that have both. The methods disagree on it if two put it in opposite orders, each by more than any stated margin, and it's otherwise too close to tell if one is within that margin. Signs are counted likewise. A percentage is null where the mean size is within the margin. Agreement between methods doesn't show that they're right.", "quantities": [{"quantity": "the barrier from the lowest earlier minimum on the surface to the saddle, in eV", "methods_and_checks": ["Plane-wave PAW DFT on slabs in the DFT code, with no zero-point terms. A learned potential proposed the structures, r²SCAN+rVV10 converged them, and any other method is a single point on those. This sort of step missed our check against measurements. Against 3 measured activation energies of hydrides' and HCl's sticking on Si(001) and Ge(001), with zero-point terms added and the lowest of our mechanisms for each, r²SCAN+rVV10 was off by 0.33 eV on average (98% of their mean size), and too low in each. On the same structures the error was 0.26 eV (77%) in HSE06-D3(BJ), 0.21 eV (62%) in rev-vdW-DF2, 0.19 eV (57%) in RPBE. An apparent activation energy of sticking is only a rough measure of the saddle's energy from the gas. RPBE has no dispersion term, so can put a state that dispersion binds, as it does a large adsorbed molecule, far too high. The methods' agreement is therefore also counted without it."], "members": [{"member": "(001)-c(4×4)β, at the two atoms of one dimer (bare As and bare As)", "note": "Its own record lists a doubt. ", "r²SCAN+rVV10": 1.65, "HSE06-D3(BJ)": 1.68, "rev-vdW-DF2": 1.59, "RPBE": 1.61}, {"member": "(110), at two bonded surface atoms (bare Ga and bare As)", "note": "Its reaction energy is for the product in which GeH₃ goes to the As atom and H to the Ga atom, and its other values are for a path on which GeH₃ goes to the Ga atom and H to the As atom.", "r²SCAN+rVV10": 1.17, "HSE06-D3(BJ)": 1.19, "rev-vdW-DF2": 1.12, "RPBE": 1.19, "ωB97M-V": 1.47}], "agreement": {"margin": 0.03, "all methods but RPBE": {"on_each_member's_sign": {"agree": 2, "disagree": 0}, "on_each_pair's_order": {"agree": 1, "disagree": 0}}, "all methods": {"on_each_member's_sign": {"agree": 2, "disagree": 0}, "on_each_pair's_order": {"agree": 1, "disagree": 0}}, "HSE06-D3(BJ) against r²SCAN+rVV10": {"on_each_member's_sign": {"agree": 2, "disagree": 0}, "on_each_pair's_order": {"agree": 1, "disagree": 0}, "mean_difference": 0.025, "mean_absolute_difference_as_percent_of_the_mean_size": 1.8, "mean_absolute_difference_in_changes_between_members_as_percent_of_their_mean_size": 2.1}, "rev-vdW-DF2 against r²SCAN+rVV10": {"on_each_member's_sign": {"agree": 2, "disagree": 0}, "on_each_pair's_order": {"agree": 1, "disagree": 0}, "mean_difference": -0.055, "mean_absolute_difference_as_percent_of_the_mean_size": 3.9, "mean_absolute_difference_in_changes_between_members_as_percent_of_their_mean_size": 2.1}, "RPBE against r²SCAN+rVV10": {"on_each_member's_sign": {"agree": 2, "disagree": 0}, "on_each_pair's_order": {"agree": 1, "disagree": 0}, "mean_difference": -0.01, "mean_absolute_difference_as_percent_of_the_mean_size": 2.1, "mean_absolute_difference_in_changes_between_members_as_percent_of_their_mean_size": 12.5}}}, {"quantity": "the largest rise on the whole way from the reactants to the products, any desorption included, in eV", "methods_and_checks": ["Plane-wave PAW DFT on slabs in the DFT code, with no zero-point terms. A learned potential proposed the structures, r²SCAN+rVV10 converged them, and any other method is a single point on those. This sort of step missed our check against measurements. Against 3 measured activation energies of hydrides' and HCl's sticking on Si(001) and Ge(001), with zero-point terms added and the lowest of our mechanisms for each, r²SCAN+rVV10 was off by 0.33 eV on average (98% of their mean size), and too low in each. On the same structures the error was 0.26 eV (77%) in HSE06-D3(BJ), 0.21 eV (62%) in rev-vdW-DF2, 0.19 eV (57%) in RPBE. An apparent activation energy of sticking is only a rough measure of the saddle's energy from the gas. RPBE has no dispersion term, so can put a state that dispersion binds, as it does a large adsorbed molecule, far too high. The methods' agreement is therefore also counted without it."], "members": [{"member": "(001)-c(4×4)β, at the two atoms of one dimer (bare As and bare As)", "note": "Its own record lists a doubt. ", "r²SCAN+rVV10": 1.65, "HSE06-D3(BJ)": 1.68, "rev-vdW-DF2": 1.59, "RPBE": 1.79}, {"member": "(110), at two bonded surface atoms (bare Ga and bare As)", "note": "Its reaction energy is for the product in which GeH₃ goes to the As atom and H to the Ga atom, and its other values are for a path on which GeH₃ goes to the Ga atom and H to the As atom.", "r²SCAN+rVV10": 1.17, "HSE06-D3(BJ)": 1.19, "rev-vdW-DF2": 1.12, "RPBE": 1.32, "ωB97M-V": 1.47}], "agreement": {"margin": 0.03, "all methods but RPBE": {"on_each_member's_sign": {"agree": 2, "disagree": 0}, "on_each_pair's_order": {"agree": 1, "disagree": 0}}, "all methods": {"on_each_member's_sign": {"agree": 2, "disagree": 0}, "on_each_pair's_order": {"agree": 1, "disagree": 0}}, "HSE06-D3(BJ) against r²SCAN+rVV10": {"on_each_member's_sign": {"agree": 2, "disagree": 0}, "on_each_pair's_order": {"agree": 1, "disagree": 0}, "mean_difference": 0.025, "mean_absolute_difference_as_percent_of_the_mean_size": 1.8, "mean_absolute_difference_in_changes_between_members_as_percent_of_their_mean_size": 2.1}, "rev-vdW-DF2 against r²SCAN+rVV10": {"on_each_member's_sign": {"agree": 2, "disagree": 0}, "on_each_pair's_order": {"agree": 1, "disagree": 0}, "mean_difference": -0.055, "mean_absolute_difference_as_percent_of_the_mean_size": 3.9, "mean_absolute_difference_in_changes_between_members_as_percent_of_their_mean_size": 2.1}, "RPBE against r²SCAN+rVV10": {"on_each_member's_sign": {"agree": 2, "disagree": 0}, "on_each_pair's_order": {"agree": 1, "disagree": 0}, "mean_difference": 0.145, "mean_absolute_difference_as_percent_of_the_mean_size": 10.3, "mean_absolute_difference_in_changes_between_members_as_percent_of_their_mean_size": 2.1}}}, {"quantity": "the saddle's energy from the gas, in eV", "methods_and_checks": ["Plane-wave PAW DFT on slabs in the DFT code, with no zero-point terms. A learned potential proposed the structures, r²SCAN+rVV10 converged them, and any other method is a single point on those. This sort of step missed our check against measurements. Against 3 measured activation energies of hydrides' and HCl's sticking on Si(001) and Ge(001), with zero-point terms added and the lowest of our mechanisms for each, r²SCAN+rVV10 was off by 0.33 eV on average (98% of their mean size), and too low in each. On the same structures the error was 0.26 eV (77%) in HSE06-D3(BJ), 0.21 eV (62%) in rev-vdW-DF2, 0.19 eV (57%) in RPBE. An apparent activation energy of sticking is only a rough measure of the saddle's energy from the gas. RPBE has no dispersion term, so can put a state that dispersion binds, as it does a large adsorbed molecule, far too high. The methods' agreement is therefore also counted without it."], "members": [{"member": "(001)-c(4×4)β, at the two atoms of one dimer (bare As and bare As)", "note": "Its own record lists a doubt. ", "r²SCAN+rVV10": 1.4, "HSE06-D3(BJ)": 1.3, "rev-vdW-DF2": 1.37, "RPBE": 1.79}, {"member": "(110), at two bonded surface atoms (bare Ga and bare As)", "note": "Its reaction energy is for the product in which GeH₃ goes to the As atom and H to the Ga atom, and its other values are for a path on which GeH₃ goes to the Ga atom and H to the As atom.", "r²SCAN+rVV10": 0.8, "HSE06-D3(BJ)": 0.71, "rev-vdW-DF2": 0.83, "RPBE": 1.32, "ωB97M-V": 1.08}], "agreement": {"margin": 0.03, "all methods but RPBE": {"on_each_member's_sign": {"agree": 2, "disagree": 0}, "on_each_pair's_order": {"agree": 1, "disagree": 0}}, "all methods": {"on_each_member's_sign": {"agree": 2, "disagree": 0}, "on_each_pair's_order": {"agree": 1, "disagree": 0}}, "HSE06-D3(BJ) against r²SCAN+rVV10": {"on_each_member's_sign": {"agree": 2, "disagree": 0}, "on_each_pair's_order": {"agree": 1, "disagree": 0}, "mean_difference": -0.095, "mean_absolute_difference_as_percent_of_the_mean_size": 8.6, "mean_absolute_difference_in_changes_between_members_as_percent_of_their_mean_size": 1.7}, "rev-vdW-DF2 against r²SCAN+rVV10": {"on_each_member's_sign": {"agree": 2, "disagree": 0}, "on_each_pair's_order": {"agree": 1, "disagree": 0}, "mean_difference": 0.0, "mean_absolute_difference_as_percent_of_the_mean_size": 2.7, "mean_absolute_difference_in_changes_between_members_as_percent_of_their_mean_size": 10.0}, "RPBE against r²SCAN+rVV10": {"on_each_member's_sign": {"agree": 2, "disagree": 0}, "on_each_pair's_order": {"agree": 1, "disagree": 0}, "mean_difference": 0.455, "mean_absolute_difference_as_percent_of_the_mean_size": 41.4, "mean_absolute_difference_in_changes_between_members_as_percent_of_their_mean_size": 21.7}}}, {"quantity": "the adsorption energy, in eV", "methods_and_checks": ["Plane-wave PAW DFT on slabs in the DFT code, with no zero-point terms. A learned potential proposed the structures, r²SCAN+rVV10 converged them, and any other method is a single point on those. This sort of step missed our check against measurements. Against 3 measured activation energies of hydrides' and HCl's sticking on Si(001) and Ge(001), with zero-point terms added and the lowest of our mechanisms for each, r²SCAN+rVV10 was off by 0.33 eV on average (98% of their mean size), and too low in each. On the same structures the error was 0.26 eV (77%) in HSE06-D3(BJ), 0.21 eV (62%) in rev-vdW-DF2, 0.19 eV (57%) in RPBE. An apparent activation energy of sticking is only a rough measure of the saddle's energy from the gas. RPBE has no dispersion term, so can put a state that dispersion binds, as it does a large adsorbed molecule, far too high. The methods' agreement is therefore also counted without it."], "members": [{"member": "(001)-c(4×4)β, at the two atoms of one dimer (bare As and bare As)", "note": "Its own record lists a doubt. ", "r²SCAN+rVV10": -0.25, "HSE06-D3(BJ)": -0.38, "rev-vdW-DF2": -0.22, "RPBE": 0.18}, {"member": "(110), at two bonded surface atoms (bare Ga and bare As)", "note": "Its reaction energy is for the product in which GeH₃ goes to the As atom and H to the Ga atom, and its other values are for a path on which GeH₃ goes to the Ga atom and H to the As atom.", "r²SCAN+rVV10": -0.37, "HSE06-D3(BJ)": -0.48, "rev-vdW-DF2": -0.29, "RPBE": 0.13, "ωB97M-V": -0.39}], "agreement": {"margin": 0.03, "all methods but RPBE": {"on_each_member's_sign": {"agree": 2, "disagree": 0}, "on_each_pair's_order": {"agree": 1, "disagree": 0}}, "all methods": {"on_each_member's_sign": {"agree": 0, "disagree": 2}, "on_each_pair's_order": {"agree": 1, "disagree": 0}}, "HSE06-D3(BJ) against r²SCAN+rVV10": {"on_each_member's_sign": {"agree": 2, "disagree": 0}, "on_each_pair's_order": {"agree": 1, "disagree": 0}, "mean_difference": -0.12, "mean_absolute_difference_as_percent_of_the_mean_size": 38.7, "mean_absolute_difference_in_changes_between_members_as_percent_of_their_mean_size": 16.7}, "rev-vdW-DF2 against r²SCAN+rVV10": {"on_each_member's_sign": {"agree": 2, "disagree": 0}, "on_each_pair's_order": {"agree": 1, "disagree": 0}, "mean_difference": 0.055, "mean_absolute_difference_as_percent_of_the_mean_size": 17.7, "mean_absolute_difference_in_changes_between_members_as_percent_of_their_mean_size": 41.7}, "RPBE against r²SCAN+rVV10": {"on_each_member's_sign": {"agree": 0, "disagree": 2}, "on_each_pair's_order": {"agree": 1, "disagree": 0}, "mean_difference": 0.465, "mean_absolute_difference_as_percent_of_the_mean_size": 150.0, "mean_absolute_difference_in_changes_between_members_as_percent_of_their_mean_size": 58.3}}}, {"quantity": "the reaction energy, in eV", "methods_and_checks": ["Plane-wave PAW DFT on slabs in the DFT code, with no zero-point terms. A learned potential proposed the structures, r²SCAN+rVV10 converged them, and any other method is a single point on those. This sort of step missed our check against measurements. Against 3 measured activation energies of hydrides' and HCl's sticking on Si(001) and Ge(001), with zero-point terms added and the lowest of our mechanisms for each, r²SCAN+rVV10 was off by 0.33 eV on average (98% of their mean size), and too low in each. On the same structures the error was 0.26 eV (77%) in HSE06-D3(BJ), 0.21 eV (62%) in rev-vdW-DF2, 0.19 eV (57%) in RPBE. An apparent activation energy of sticking is only a rough measure of the saddle's energy from the gas. RPBE has no dispersion term, so can put a state that dispersion binds, as it does a large adsorbed molecule, far too high. The methods' agreement is therefore also counted without it."], "members": [{"member": "(001)-c(4×4)β, at the two atoms of one dimer (bare As and bare As)", "note": "Its own record lists a doubt. ", "r²SCAN+rVV10": -0.44, "HSE06-D3(BJ)": -0.66, "rev-vdW-DF2": -0.28, "RPBE": 0.24}, {"member": "(110), at two bonded surface atoms (bare Ga and bare As)", "note": "Its reaction energy is for the product in which GeH₃ goes to the As atom and H to the Ga atom, and its other values are for a path on which GeH₃ goes to the Ga atom and H to the As atom.", "r²SCAN+rVV10": -0.75, "HSE06-D3(BJ)": -0.91, "rev-vdW-DF2": -0.58, "RPBE": -0.02, "ωB97M-V": -0.8}], "agreement": {"margin": 0.03, "all methods but RPBE": {"on_each_member's_sign": {"agree": 2, "disagree": 0}, "on_each_pair's_order": {"agree": 1, "disagree": 0}}, "all methods": {"on_each_member's_sign": {"agree": 0, "disagree": 1, "too_close_to_tell": 1}, "on_each_pair's_order": {"agree": 1, "disagree": 0}}, "HSE06-D3(BJ) against r²SCAN+rVV10": {"on_each_member's_sign": {"agree": 2, "disagree": 0}, "on_each_pair's_order": {"agree": 1, "disagree": 0}, "mean_difference": -0.19, "mean_absolute_difference_as_percent_of_the_mean_size": 31.9, "mean_absolute_difference_in_changes_between_members_as_percent_of_their_mean_size": 19.4}, "rev-vdW-DF2 against r²SCAN+rVV10": {"on_each_member's_sign": {"agree": 2, "disagree": 0}, "on_each_pair's_order": {"agree": 1, "disagree": 0}, "mean_difference": 0.165, "mean_absolute_difference_as_percent_of_the_mean_size": 27.7, "mean_absolute_difference_in_changes_between_members_as_percent_of_their_mean_size": 3.2}, "RPBE against r²SCAN+rVV10": {"on_each_member's_sign": {"agree": 0, "disagree": 1, "too_close_to_tell": 1}, "on_each_pair's_order": {"agree": 1, "disagree": 0}, "mean_difference": 0.705, "mean_absolute_difference_as_percent_of_the_mean_size": 118.5, "mean_absolute_difference_in_changes_between_members_as_percent_of_their_mean_size": 16.1}}}]}